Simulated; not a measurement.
{"material": "β-Al₀.₇₅Ga₁.₂₅O₃/β-Al₁.₂₅Ga₀.₇₅O₃ on β-Al₀.₇₅Ga₁.₂₅O₃(010)", "family": "junctions of β-Ga₂O₃'s alloys", "design": {"substrate": "beta-Al0.75Ga1.25O3", "face": "010", "first": "beta-Al0.75Ga1.25O3", "second": "beta-Al1.25Ga0.75O3"}, "junction": "β-Al₀.₇₅Ga₁.₂₅O₃/β-Al₁.₂₅Ga₀.₇₅O₃ on β-Al₀.₇₅Ga₁.₂₅O₃(010)", "structure": "β-gallia", "substrate": "β-Al₀.₇₅Ga₁.₂₅O₃", "face": "(010)", "method": {"program": "dft", "version": "0.2.0 for most permittivities and relaxations of superlattices", "settings": "PAW at 520 eV. Each layer is relaxed in r²SCAN as a strained bulk crystal. Its band edges are those of a dielectric-dependent hybrid, which is PBE0 with its share of exact exchange set once to the inverse of the layer's electronic permittivity in r²SCAN. r²SCAN adds the shifts from a finer k-mesh and from spin–orbit coupling. The potentials at the atoms of an r²SCAN superlattice line up the two layers, whose middles are held while the interfaces relax, and the barriers are the mean of its two interfaces'."}, "check_against_measurements": {"summary": "The barrier for electrons was compared with 10 measured junctions of β-(Al,Ga)₂O₃ on β-Ga₂O₃ (Bhuiyan et al., 2020, 2021 and 2023; Wakabayashi et al., 2018), each a valence offset from photoemission plus measured gaps, with up to 52% Al, which was rounded to eighths. Its mean error was 0.07 eV in a value and 0.12 eV in a change between two junctions, but nine of the ten come from one laboratory and are uncertain by 0.15 to 0.2 eV, and four are on (100), which isn't offered here since its calculated value depends by up to 0.2 eV on where the alloy's cell is cut. The barrier for holes, on which the type of alignment rests, failed its check, and the face's effect, alloys with In or more Al, other substrates and the gaps are unchecked.", "properties": {"barrier for electrons": {"bar": "met", "least_change_taken_as_resolved": "0.2 eV"}}, "failed": {"barrier for holes": "an error in a change of 0.133 eV, against a bar of 0.06 and 0.125 for predicting no change"}}, "warnings": "An alloy is one small ordered cell, the interfaces are undoped, and the atoms don't vibrate. Whether a layer could be grown, or would relax its strain, separate or take another structure, is untested.", "definitions": "The barrier for electrons is the second layer's conduction edge less the first's, and that for holes is the first's valence edge less the second's. Of the four methods, the last is the result, and the only one that the check against measurements speaks of. The substrate only sets the lattice in the plane. Strain is positive under tension, against a lattice that in an alloy is interpolated linearly between calculated ones.", "barriers_from_the_first_layer_into_the_second_eV": {"r²SCAN": {"electrons": 0.501, "holes": -0.081}, "HSE06": {"electrons": 0.475, "holes": -0.052}, "dielectric-dependent hybrid": {"electrons": 0.544, "holes": 0.078}, "that hybrid with spin–orbit coupling": {"electrons": 0.543, "holes": 0.078}}, "calculated_alignment": "between straddling and staggered, as one barrier is under 0.1 eV", "layers": [{"material": "β-Al₀.₇₅Ga₁.₂₅O₃", "is_an_ordered_model_of_an_alloy": true, "strains_along_the_cell_vectors_in_the_plane_percent": [0.0, 0.0], "principal_strains_in_the_plane_percent": [-0.0, 0.0], "strain_along_the_growth_percent": -0.58, "mean_bonds_A": {"Al–O": 1.932, "Ga–O": 1.984, "Ga–O in tetrahedra": 1.841}, "electronic_permittivity_r2scan": 3.44, "share_of_exact_exchange": 0.29, "orbitals_of_the_edges_r2scan": {"valence": {"O 2p": 0.985, "Ga 3d": 0.005}, "conduction": {"O 2s": 0.309, "O 2p": 0.053, "Al 3s": 0.129, "Ga 4s": 0.496, "Ga 4p": 0.012}}, "gap_eV": {"r²SCAN": 3.689, "HSE06": 4.825, "dielectric-dependent hybrid": 5.972, "that hybrid with spin–orbit coupling": 5.973}, "structure_before_relaxing_A": {"symbols": ["O", "O", "O", "O", "O", "O", "O", "O", "O", "O", "O", "O", "Al", "Al", "Al", "Ga", "Ga", "Ga", "Ga", "Ga"], "cell": [[5.738, 0.0, 0.0], [-2.903396, 11.732079, 0.0], [0.0, 0.0, 2.991]], "positions": [[0.15212, 1.935793, 0.0], [2.728206, 2.02965, 0.0], [0.034582, 5.819111, 0.0], [2.800022, 5.912968, 0.0], [0.106397, 9.70243, 0.0], [2.682484, 9.796286, 0.0], [4.25172, 0.046928, 1.4955], [1.558095, 3.83639, 1.4955], [4.134182, 3.930247, 1.4955], [-1.299578, 7.801833, 1.4955], [1.276508, 7.895689, 1.4955], [-1.417117, 11.685151, 1.4955], [2.949113, 3.988907, 0.0], [-0.114509, 7.743172, 0.0], [1.337189, 1.877133, 1.4955], [1.497415, 9.854947, 1.4955], [4.300404, 1.055887, 0.0], [-1.4658, 10.676192, 0.0], [-0.014102, 4.810153, 1.4955], [2.848706, 6.921927, 1.4955]]}, "structure_after_relaxing_A": {"symbols": ["O", "O", "O", "O", "O", "O", "O", "O", "O", "O", "O", "O", "Al", "Al", "Al", "Ga", "Ga", "Ga", "Ga", "Ga"], "cell": [[5.738, 0.0, 0.0], [-2.903396, 11.732079, 0.0], [0.0, 0.0, 2.973587]], "positions": [[0.208004, 1.953868, 0.0], [2.710891, 2.075685, 0.0], [0.019542, 5.85516, 0.0], [2.798989, 5.834285, 0.0], [0.080509, 9.649936, 0.0], [2.70541, 9.78351, 0.0], [4.257364, 0.053898, 1.486793], [1.571164, 3.815975, 1.486793], [4.086894, 3.926455, 1.486793], [-1.266184, 7.754303, 1.486793], [1.24166, 7.859703, 1.486793], [-1.412066, 11.775427, 1.486793], [2.919724, 3.990357, 0.0], [-0.10968, 7.711602, 0.0], [1.368629, 1.90306, 1.486793], [1.4819, 9.856323, 1.486793], [4.317412, 1.122059, 0.0], [-1.453386, 10.705687, 0.0], [-0.030738, 4.787496, 1.486793], [2.850003, 6.906006, 1.486793]]}}, {"material": "β-Al₁.₂₅Ga₀.₇₅O₃", "is_an_ordered_model_of_an_alloy": true, "strains_along_the_cell_vectors_in_the_plane_percent": [0.84, 0.93], "principal_strains_in_the_plane_percent": [0.83, 0.97], "strain_along_the_growth_percent": -0.99, "mean_bonds_A": {"Al–O": 1.934, "Al–O in tetrahedra": 1.787, "Ga–O in tetrahedra": 1.842}, "electronic_permittivity_r2scan": 3.25, "share_of_exact_exchange": 0.307, "orbitals_of_the_edges_r2scan": {"valence": {"O 2p": 0.98, "Al 3p": 0.006, "Ga 4p": 0.006}, "conduction": {"O 2s": 0.302, "O 2p": 0.068, "Al 3s": 0.231, "Al 3p": 0.005, "Ga 4s": 0.379, "Ga 4p": 0.014}}, "gap_eV": {"r²SCAN": 4.109, "HSE06": 5.249, "dielectric-dependent hybrid": 6.594, "that hybrid with spin–orbit coupling": 6.595}, "structure_before_relaxing_A": {"symbols": ["O", "O", "O", "O", "O", "O", "O", "O", "O", "O", "O", "O", "Al", "Al", "Al", "Al", "Al", "Ga", "Ga", "Ga"], "cell": [[5.738, 0.0, 0.0], [-2.903396, 11.732079, 0.0], [0.0, 0.0, 2.942174]], "positions": [[0.15212, 1.935793, 0.0], [2.728206, 2.02965, 0.0], [0.034582, 5.819111, 0.0], [2.800022, 5.912968, 0.0], [0.106397, 9.70243, 0.0], [2.682484, 9.796286, 0.0], [4.25172, 0.046928, 1.471087], [1.558095, 3.83639, 1.471087], [4.134182, 3.930247, 1.471087], [-1.299578, 7.801833, 1.471087], [1.276508, 7.895689, 1.471087], [-1.417117, 11.685151, 1.471087], [2.949113, 3.988907, 0.0], [-0.114509, 7.743172, 0.0], [1.337189, 1.877133, 1.471087], [1.497415, 9.854947, 1.471087], [4.300404, 1.055887, 0.0], [-1.4658, 10.676192, 0.0], [-0.014102, 4.810153, 1.471087], [2.848706, 6.921927, 1.471087]]}, "structure_after_relaxing_A": {"symbols": ["O", "O", "O", "O", "O", "O", "O", "O", "O", "O", "O", "O", "Al", "Al", "Al", "Al", "Al", "Ga", "Ga", "Ga"], "cell": [[5.738, 0.0, 0.0], [-2.903396, 11.732079, 0.0], [0.0, 0.0, 2.928777]], "positions": [[0.155709, 1.867768, 0.0], [2.756322, 2.022642, -0.0], [0.03982, 5.887372, -0.0], [2.799504, 5.834455, -0.0], [0.122601, 9.695217, -0.0], [2.624987, 9.837858, -0.0], [4.255575, 0.064479, 1.464389], [1.565278, 3.779772, 1.464389], [4.099381, 3.931459, 1.464389], [-1.25951, 7.805276, 1.464389], [1.268175, 7.937104, 1.464389], [-1.405768, 11.74053, 1.464389], [2.926244, 3.960744, -0.0], [-0.074768, 7.751242, -0.0], [1.351337, 1.854862, 1.464389], [1.457916, 9.90127, 1.464389], [4.305082, 1.062605, 0.0], [-1.480855, 10.66052, 0.0], [-0.019144, 4.791338, 1.464389], [2.858152, 6.93428, 1.464389]]}}], "superlattice": {"thicknesses_A": {"β-Al₀.₇₅Ga₁.₂₅O₃": 10.4, "β-Al₁.₂₅Ga₀.₇₅O₃": 10.3}, "atoms_held": [2, 5, 9, 12, 16, 19, 22, 25, 29, 32, 36, 39, 44, 47, 50, 53, 58, 61, 64, 67, 71, 74, 78, 81, 85, 88, 93, 96, 100, 103, 107, 110, 113, 116, 121, 124, 127, 130, 135, 138], "structure_before_relaxing_A": {"symbols": ["O", "O", "O", "O", "O", "O", "O", "O", "O", "O", "O", "O", "O", "O", "O", "O", "O", "O", "O", "O", "O", "O", "O", "O", "O", "O", "O", "O", "O", "O", "O", "O", "O", "O", "O", "O", "O", "O", "O", "O", "O", "O", "Al", "Al", "Al", "Al", "Al", "Al", "Al", "Al", "Al", "Al", "Ga", "Ga", "Ga", "Ga", "Ga", "Ga", "Ga", "Ga", "Ga", "Ga", "Ga", "Ga", "Ga", "Ga", "Ga", "Ga", "Ga", "Ga", "O", "O", "O", "O", "O", "O", "O", "O", "O", "O", "O", "O", "O", "O", "O", "O", "O", "O", "O", "O", "O", "O", "O", "O", "O", "O", "O", "O", "O", "O", "O", "O", "O", "O", "O", "O", "O", "O", "O", "O", "O", "O", "Al", "Al", "Al", "Al", "Al", "Al", "Al", "Al", "Al", "Al", "Al", "Al", "Al", "Al", "Al", "Al", "Al", "Ga", "Ga", "Ga", "Ga", "Ga", "Ga", "Ga", "Ga", "Ga", "Ga", "Ga"], "cell": [[5.738, 0.0, 0.0], [-2.903396, 11.732079, 0.0], [0.0, 0.0, 20.658274]], "positions": [[0.208004, 1.953868, 0.0], [0.208004, 1.953868, 2.973587], [0.208004, 1.953868, 5.947174], [0.208004, 1.953868, 8.920761], [2.710891, 2.075685, 2.973587], [2.710891, 2.075685, 5.947174], [2.710891, 2.075685, 8.920761], [0.019542, 5.85516, 0.0], [0.019542, 5.85516, 2.973587], [0.019542, 5.85516, 5.947174], [0.019542, 5.85516, 8.920761], [2.798989, 5.834285, 2.973587], [2.798989, 5.834285, 5.947174], [2.798989, 5.834285, 8.920761], [0.080509, 9.649936, 0.0], [0.080509, 9.649936, 2.973587], [0.080509, 9.649936, 5.947174], [0.080509, 9.649936, 8.920761], [2.70541, 9.78351, 2.973587], [2.70541, 9.78351, 5.947174], [2.70541, 9.78351, 8.920761], [4.257364, 0.053898, 1.486793], [4.257364, 0.053898, 4.46038], [4.257364, 0.053898, 7.433967], [1.571164, 3.815975, 1.486793], [1.571164, 3.815975, 4.46038], [1.571164, 3.815975, 7.433967], [1.571164, 3.815975, 10.407554], [4.086894, 3.926455, 1.486793], [4.086894, 3.926455, 4.46038], [4.086894, 3.926455, 7.433967], [-1.266184, 7.754303, 1.486793], [-1.266184, 7.754303, 4.46038], [-1.266184, 7.754303, 7.433967], [-1.266184, 7.754303, 10.407554], [1.24166, 7.859703, 1.486793], [1.24166, 7.859703, 4.46038], [1.24166, 7.859703, 7.433967], [1.49133, 0.043348, 1.486793], [1.49133, 0.043348, 4.46038], [1.49133, 0.043348, 7.433967], [1.49133, 0.043348, 10.407554], [2.919724, 3.990357, 0.0], [2.919724, 3.990357, 2.973587], [2.919724, 3.990357, 5.947174], [2.919724, 3.990357, 8.920761], [-0.10968, 7.711602, 2.973587], [-0.10968, 7.711602, 5.947174], [-0.10968, 7.711602, 8.920761], [1.368629, 1.90306, 1.486793], [1.368629, 1.90306, 4.46038], [1.368629, 1.90306, 7.433967], [1.4819, 9.856323, 1.486793], [1.4819, 9.856323, 4.46038], [1.4819, 9.856323, 7.433967], [1.4819, 9.856323, 10.407554], [4.317412, 1.122059, 0.0], [4.317412, 1.122059, 2.973587], [4.317412, 1.122059, 5.947174], [4.317412, 1.122059, 8.920761], [-1.453386, 10.705687, 2.973587], [-1.453386, 10.705687, 5.947174], [-1.453386, 10.705687, 8.920761], [-0.030738, 4.787496, 1.486793], [-0.030738, 4.787496, 4.46038], [-0.030738, 4.787496, 7.433967], [2.850003, 6.906006, 1.486793], [2.850003, 6.906006, 4.46038], [2.850003, 6.906006, 7.433967], [2.850003, 6.906006, 10.407554], [0.155709, 1.867768, 11.871943], [0.155709, 1.867768, 14.80072], [0.155709, 1.867768, 17.729497], [2.756322, 2.022642, 11.871943], [2.756322, 2.022642, 14.80072], [2.756322, 2.022642, 17.729497], [2.756322, 2.022642, -0.0], [0.03982, 5.887372, 11.871943], [0.03982, 5.887372, 14.80072], [0.03982, 5.887372, 17.729497], [2.799504, 5.834455, 11.871943], [2.799504, 5.834455, 14.80072], [2.799504, 5.834455, 17.729497], [2.799504, 5.834455, -0.0], [0.122601, 9.695217, 11.871943], [0.122601, 9.695217, 14.80072], [0.122601, 9.695217, 17.729497], [2.624987, 9.837858, 11.871943], [2.624987, 9.837858, 14.80072], [2.624987, 9.837858, 17.729497], [2.624987, 9.837858, -0.0], [4.255575, 0.064479, 10.407555], [4.255575, 0.064479, 13.336332], [4.255575, 0.064479, 16.265109], [4.255575, 0.064479, 19.193886], [1.565278, 3.779772, 13.336332], [1.565278, 3.779772, 16.265109], [1.565278, 3.779772, 19.193886], [4.099381, 3.931459, 10.407555], [4.099381, 3.931459, 13.336332], [4.099381, 3.931459, 16.265109], [4.099381, 3.931459, 19.193886], [-1.25951, 7.805276, 13.336332], [-1.25951, 7.805276, 16.265109], [-1.25951, 7.805276, 19.193886], [1.268175, 7.937104, 10.407555], [1.268175, 7.937104, 13.336332], [1.268175, 7.937104, 16.265109], [1.268175, 7.937104, 19.193886], [1.497628, 0.008451, 13.336332], [1.497628, 0.008451, 16.265109], [1.497628, 0.008451, 19.193886], [2.926244, 3.960744, 11.871943], [2.926244, 3.960744, 14.80072], [2.926244, 3.960744, 17.729497], [-0.074768, 7.751242, 11.871943], [-0.074768, 7.751242, 14.80072], [-0.074768, 7.751242, 17.729497], [-0.074768, 7.751242, -0.0], [1.351337, 1.854862, 10.407555], [1.351337, 1.854862, 13.336332], [1.351337, 1.854862, 16.265109], [1.351337, 1.854862, 19.193886], [1.457916, 9.90127, 13.336332], [1.457916, 9.90127, 16.265109], [1.457916, 9.90127, 19.193886], [4.305082, 1.062605, 11.871943], [4.305082, 1.062605, 14.80072], [4.305082, 1.062605, 17.729497], [-1.480855, 10.66052, 11.871943], [-1.480855, 10.66052, 14.80072], [-1.480855, 10.66052, 17.729497], [-1.480855, 10.66052, -0.0], [-0.019144, 4.791338, 10.407555], [-0.019144, 4.791338, 13.336332], [-0.019144, 4.791338, 16.265109], [-0.019144, 4.791338, 19.193886], [2.858152, 6.93428, 13.336332], [2.858152, 6.93428, 16.265109], [2.858152, 6.93428, 19.193886]]}, "structure_after_relaxing_A": {"symbols": ["O", "O", "O", "O", "O", "O", "O", "O", "O", "O", "O", "O", "O", "O", "O", "O", "O", "O", "O", "O", "O", "O", "O", "O", "O", "O", "O", "O", "O", "O", "O", "O", "O", "O", "O", "O", "O", "O", "O", "O", "O", "O", "Al", "Al", "Al", "Al", "Al", "Al", "Al", "Al", "Al", "Al", "Ga", "Ga", "Ga", "Ga", "Ga", "Ga", "Ga", "Ga", "Ga", "Ga", "Ga", "Ga", "Ga", "Ga", "Ga", "Ga", "Ga", "Ga", "O", "O", "O", "O", "O", "O", "O", "O", "O", "O", "O", "O", "O", "O", "O", "O", "O", "O", "O", "O", "O", "O", "O", "O", "O", "O", "O", "O", "O", "O", "O", "O", "O", "O", "O", "O", "O", "O", "O", "O", "O", "O", "Al", "Al", "Al", "Al", "Al", "Al", "Al", "Al", "Al", "Al", "Al", "Al", "Al", "Al", "Al", "Al", "Al", "Ga", "Ga", "Ga", "Ga", "Ga", "Ga", "Ga", "Ga", "Ga", "Ga", "Ga"], "cell": [[5.738, 0.0, 0.0], [-2.903396, 11.732079, 0.0], [0.0, 0.0, 20.658274]], "positions": [[0.199263, 1.936869, 0.012893], [0.207394, 1.951608, 2.976279], [0.208004, 1.953868, 5.947174], [0.20876, 1.947295, 8.915233], [2.709762, 2.073223, 2.976758], [2.710891, 2.075685, 5.947174], [2.709416, 2.071263, 8.91062], [0.028942, 5.872063, 0.017469], [0.020053, 5.862693, 2.977455], [0.019542, 5.85516, 5.947174], [0.022314, 5.86256, 8.911585], [2.799042, 5.836052, 2.975147], [2.798989, 5.834285, 5.947174], [2.798721, 5.833489, 8.912919], [0.102372, 9.67294, -0.037439], [0.084427, 9.650683, 2.973826], [0.080509, 9.649936, 5.947174], [0.087465, 9.659099, 8.919085], [2.705355, 9.779709, 2.968456], [2.70541, 9.78351, 5.947174], [2.700455, 9.793718, 8.92553], [4.253474, 0.050482, 1.485269], [4.257364, 0.053898, 4.46038], [4.258448, 0.057199, 7.440627], [1.570276, 3.813558, 1.491008], [1.571164, 3.815975, 4.46038], [1.57137, 3.816723, 7.432829], [1.569024, 3.799345, 10.407785], [4.089291, 3.931748, 1.499321], [4.086894, 3.926455, 4.46038], [4.088298, 3.926609, 7.427775], [-1.264972, 7.778488, 1.488014], [-1.266184, 7.754303, 4.46038], [-1.266743, 7.761902, 7.432324], [-1.264863, 7.780402, 10.396346], [1.247097, 7.871702, 1.486853], [1.24166, 7.859703, 4.46038], [1.242989, 7.863361, 7.431054], [1.485729, 0.028923, 1.495337], [1.49133, 0.043348, 4.46038], [1.492649, 0.043737, 7.426128], [1.494156, 0.025456, 10.388267], [2.921038, 3.983941, 0.020495], [2.919219, 3.988627, 2.977906], [2.919724, 3.990357, 5.947174], [2.920678, 3.984599, 8.909151], [-0.106412, 7.719163, 2.977584], [-0.10968, 7.711602, 5.947174], [-0.10145, 7.720614, 8.913613], [1.366251, 1.891594, 1.489879], [1.368629, 1.90306, 4.46038], [1.368998, 1.901102, 7.433064], [1.489117, 9.863165, 1.473936], [1.4819, 9.856323, 4.46038], [1.481455, 9.862068, 7.433321], [1.483977, 9.883585, 10.41439], [4.31094, 1.093381, -0.020644], [4.316768, 1.120949, 2.969831], [4.317412, 1.122059, 5.947174], [4.316306, 1.11912, 8.936236], [-1.45195, 10.699082, 2.982435], [-1.453386, 10.705687, 5.947174], [-1.452152, 10.700165, 8.903049], [-0.028028, 4.790469, 1.495672], [-0.030738, 4.787496, 4.46038], [-0.030508, 4.786694, 7.430412], [2.856719, 6.912973, 1.494955], [2.850003, 6.906006, 4.46038], [2.851015, 6.908853, 7.429671], [2.856349, 6.913961, 10.391206], [0.163774, 1.887561, 11.870135], [0.155709, 1.867768, 14.80072], [0.155275, 1.877058, 17.730878], [2.756547, 2.035461, 11.86465], [2.756322, 2.022642, 14.80072], [2.757782, 2.028624, 17.734961], [2.711163, 2.065246, 0.017887], [0.030918, 5.872161, 11.864552], [0.03982, 5.887372, 14.80072], [0.037256, 5.881164, 17.732095], [2.80125, 5.831682, 11.868231], [2.799504, 5.834455, 14.80072], [2.801333, 5.836063, 17.730816], [2.7988, 5.838341, 0.013105], [0.103617, 9.675781, 11.916162], [0.122601, 9.695217, 14.80072], [0.118245, 9.688925, 17.724434], [2.666853, 9.811384, 11.934551], [2.624987, 9.837858, 14.80072], [2.633125, 9.82607, 17.716999], [2.665056, 9.814646, -0.057378], [4.260439, 0.08755, 10.45414], [4.258549, 0.069426, 13.338537], [4.255575, 0.064479, 16.265109], [4.254645, 0.029898, 19.13695], [1.566692, 3.78236, 13.340339], [1.565278, 3.779772, 16.265109], [1.567687, 3.797629, 19.18556], [4.092599, 3.927907, 10.383394], [4.099073, 3.925148, 13.331633], [4.099381, 3.931459, 16.265109], [4.094325, 3.929453, 19.20809], [-1.259347, 7.786923, 13.340126], [-1.25951, 7.805276, 16.265109], [-1.258906, 7.781885, 19.195274], [1.248069, 7.875331, 10.395944], [1.264339, 7.92647, 13.339659], [1.268175, 7.937104, 16.265109], [1.263916, 7.923549, 19.193115], [1.503649, 0.021615, 13.338554], [1.497628, 0.008451, 16.265109], [1.496704, 0.029845, 19.203661], [2.925071, 3.970976, 11.862601], [2.926244, 3.960744, 14.80072], [2.924913, 3.970462, 17.733717], [-0.088804, 7.732813, 11.87059], [-0.074768, 7.751242, 14.80072], [-0.07984, 7.743333, 17.729423], [-0.093263, 7.73137, 0.0102], [1.36259, 1.882924, 10.407104], [1.354216, 1.864612, 13.340661], [1.351337, 1.854862, 16.265109], [1.360131, 1.878119, 19.18721], [1.454751, 9.894468, 13.350852], [1.457916, 9.90127, 16.265109], [1.457507, 9.876927, 19.173671], [4.311385, 1.093962, 11.896859], [4.305082, 1.062605, 14.80072], [4.306185, 1.071467, 17.713925], [-1.466633, 10.682592, 11.866975], [-1.480855, 10.66052, 14.80072], [-1.480612, 10.66746, 17.740756], [-1.465001, 10.684057, 0.015747], [-0.025122, 4.787737, 10.390282], [-0.020674, 4.790212, 13.336337], [-0.019144, 4.791338, 16.265109], [-0.024568, 4.790763, 19.202074], [2.854295, 6.932505, 13.334336], [2.858152, 6.93428, 16.265109], [2.854122, 6.93094, 19.200017]]}}, "run_times": ["r²SCAN relaxation of a strained layer in the DFT code, 2 runs (20 atoms): 21 to 28 s each on 16 vCPUs (AMD EPYC).", "r²SCAN bands and permittivity of a strained layer in the DFT code, 2 runs (20 atoms): 67 to 78 s each on 16 vCPUs (AMD EPYC).", "r²SCAN, HSE06, dielectric-dependent hybrid and spin–orbit levels of a strained layer in the DFT code, 2 runs (20 atoms): 53 to 82 s each on 16 vCPUs (AMD EPYC).", "r²SCAN relaxation of the superlattice (140 atoms): 73 s on 16 vCPUs (AMD EPYC)."]}